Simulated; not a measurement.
{"formula": "Rh3IrGe4", "space_group": "Pm", "property": "Bader charges", "method": {"name": "r²SCAN, with Bader's analysis of the density", "program": "our DFT code", "known_error": "In our tests on over 100 crystals, our DFT code's and VASP's mean charges of an element differed by 0.01 e in the median, and by about 0.3 e at most, in perchlorates, where our DFT code's match a calculation with all the electrons."}, "notes": ["A Bader charge is not an oxidation state: in a salt it's usually smaller, and in an alloy it also counts how the atoms share the space.", "Our own script averages the atoms' charges, and gives any maximum of the density on a bond between two like atoms of a non-metal or metalloid to those atoms.", "Electrons between the atoms, as in an electride, count as an atom's unless the density has a maximum there.", "The values leave out spin–orbit coupling."], "structure": {"cell": {"a": 5.644, "b": 3.379, "c": 6.386, "beta": 90.12}, "sites": [["Rh", "1a", 0, 0, 0], ["Rh", "1a", 0.5004, 0, 0.09], ["Rh", "1b", 0.0086, 0.5, 0.5899], ["Ir", "1b", 0.5091, 0.5, 0.5002], ["Ge", "1a", 0.3123, 0, 0.7279], ["Ge", "1a", 0.8116, 0, 0.3628], ["Ge", "1b", 0.1984, 0.5, 0.2251], ["Ge", "1b", 0.6969, 0.5, 0.8642]], "relaxed_in": "r²SCAN", "starting_structure": "a calculated one from the Open Quantum Materials Database"}, "values": {"mean_charges_e": {"Rh": -0.4, "Ir": -0.67, "Ge": 0.47}, "mean_basin_volumes_Å3": {"Rh": 16.5, "Ir": 18.7, "Ge": 13.4}}, "ground_state": {"method": "r²SCAN", "program": "our DFT code", "energy_above_hull_meV_per_atom": 0, "magnetic_order": "none"}, "run_times": {"this_property": ["Our DFT code, r²SCAN single point with Bader charges (8 atoms, 720 k-points): 22 s on 16 vCPUs (AMD EPYC)."]}}